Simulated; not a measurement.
{"material": "amorphous SiO₂/largely crystalline HfO₂ with an oxide layer of 75% Zr and 25% Gd", "family": "dipole layers between amorphous silica and largely crystalline hafnia", "design": {"dopant": "Gd", "codopant": "Zr", "share": 75}, "added_cations_1e14_per_cm2": {"Gd": 1.81, "Zr": 5.44}, "method": "Learned potentials made this structure. NEP89 quenched the two films, and PET-MAD relaxed them, and then, with every mass set to 25 u, melted the middle of the stack at 5000 K, held it at 3200 K for 4.5 ps, cooled it to 1400 K in 9 ps and then to 100 K, and relaxed it. r²SCAN in VASP at 420 eV (PAW, Γ point, dipole correction) then relaxed it for up to 12 steps, towards 0.12 eV/Å. Atoms tagged 0 stayed where the potentials put them, and those tagged 2 moved as one body. A threshold shift is the vacuum step of a blank, which is the same stack with a layer of HfO₂, less this stack's. The learned potential is poor for open 4f shells, so it melted Y in place of Gd, and only the DFT relaxation tells the two apart. There Gd is trivalent, with its 4f electrons held in the core, so their levels are left out of the gap. Our DFT code has no PAW file of Eu, Gd or Yb with 4f in the core, so VASP calculated these cells. The undoped ones are our DFT code's.", "check_against_measurements": "This method missed its check: for six elements, differences between mean shifts were 0.32 V off, where 0.25 was allowed and predicting no change gives 0.44. That supports a large change's direction, and not its size. The other quantities are unchecked. Measured with Gd alone, in other stacks: about −0.35 V from a cap of unknown dose, though +0.11 V without the gate's silicon overlayer (Caraveo-Frescas et al., Applied Physics Letters, 2012). No measured shift was compared for Zr.", "limits": "There is no silicon channel, gate metal or fixed charge, and the layer was put at the interface by hand. The potentials have no explicit long-range electrostatics. PET-MAD's energies favour large dipoles more than r²SCAN's do, so it probably exaggerates differences between layers. The slab's free faces can set its gap. The melt's height is fixed by an assumed volume for each oxide, which the added thickness mostly repeats.", "note": "This is one small glass. Its step scatters from glass to glass by 0.6 to 1.2 V, depending on the layer, so only the mean of many is a prediction. A state's shares are of its weight inside VASP's PAW spheres, and another division would give other shares.", "zero_of_the_shifts": "The blank only adds HfO₂ to HfO₂, which should shift nothing, yet its vacuum step lies 0.26 ± 0.05 V from that of the stack with no layer, for an unknown cause. So the zero of these shifts is unsure by about that much, and those from the blank were mostly more negative than the measured ones. This layer's mean shift is negative from the blank and positive from the stack with no layer, so the calculation doesn't show which way it moves a threshold.", "threshold_shift_of_all_cells_V": {"mean": -0.094, "standard_error": 0.072, "cells": 128, "mean_from_the_stack_with_no_layer": 0.171}, "r2SCAN": {"vacuum_step_hafnia_less_silica_eV": -3.417, "slab_gap_eV": 1.518, "highest_filled_state_shares": {"O": 0.98, "Si": 0.02, "Hf": 0.0, "Gd": 0.0, "Zr": 0.0}, "lowest_empty_state_shares": {"O": 0.14, "Si": 0.0, "Hf": 0.7, "Gd": 0.0, "Zr": 0.15}, "threshold_shift_V": 1.824, "largest_force_left_eV_per_angstrom": 0.068, "dopants": {"Gd": {"effective_coordination_number": 4.56, "oxygen_bond_angstrom": 2.198, "share_of_its_oxygens_on_Si": 0.3, "share_of_its_oxygens_on_Hf": 0.5}, "Zr": {"effective_coordination_number": 5.09, "oxygen_bond_angstrom": 2.076, "share_of_its_oxygens_on_Si": 0.42, "share_of_its_oxygens_on_Hf": 0.46}}, "Si_O_Si_bridges": 41, "oxygens_on_one_Si": 14, "O_O_bonds": 0}, "structure_from_the_learned_potentials": {"cell_angstrom": [10.5, 10.5, 29.0], "elements": "O O O Si O Si O Si O O O Si Si O Si O Si O O Si O O O Si Si O O O Si Si O Si O Si O Si O Si O Si O O Si O Si O O O O Si O O O O O O O O O O Si O Si O Si O O O O O Si O O O O O Hf O Hf Hf Hf Hf O O O O Hf O O Hf O O Hf O O Hf O O Hf O O O Hf O O O O Hf O Hf Hf O O O Hf O Hf O Hf O Hf O O Hf O O O O O O O O O O Hf Hf O Hf O Hf O O Hf O Gd Zr Zr O O Zr O O Zr O O O Zr O Zr Gd O O O O O O O", "tags": "00010110010111000001011011011100011010101001101101001010110000110101000111112111221121212222221222112111212122122211121211122221211211212212211211111111111111111111111", "positions_angstrom": [[5.747, 2.725, 7.622], [1.735, 3.892, 5.654], [0.318, 4.396, 7.8], [6.225, 3.086, 9.146], [6.294, 5.914, 7.482], [3.384, 3.371, 10.164], [10.456, 4.635, 10.405], [0.259, 4.372, 6.173], [9.318, 0.576, 5.392], [4.027, 8.215, 18.025], [5.131, 6.697, 5.386], [6.475, 7.708, 13.864], [0.925, 5.002, 9.176], [1.114, 0.499, 11.757], [8.843, 1.992, 6.052], [10.344, 5.91, 5.769], [7.461, 5.685, 8.584], [9.013, 8.357, 6.032], [1.593, 8.544, 7.756], [5.975, 7.318, 10.815], [6.5, 4.325, 5.431], [5.419, 8.593, 9.975], [7.358, 8.872, 14.482], [5.953, 2.95, 6.033], [1.415, 8.139, 9.306], [4.867, 6.22, 11.315], [3.918, 0.04, 8.619], [9.326, 2.924, 11.89], [8.394, 5.306, 13.962], [4.144, 8.931, 9.002], [9.634, 3.344, 5.562], [9.035, 6.769, 6.234], [1.346, 0.962, 8.424], [10.075, 4.357, 11.926], [7.554, 1.159, 13.73], [6.416, 5.857, 5.853], [0.344, 8.917, 10.23], [2.049, 9.017, 6.273], [6.759, 2.044, 10.272], [10.226, 0.905, 8.455], [7.103, 6.542, 9.932], [4.352, 7.884, 7.725], [3.193, 3.701, 6.382], [1.006, 6.598, 9.216], [4.789, 4.814, 12.099], [0.735, 9.336, 5.416], [2.89, 8.416, 9.91], [3.103, 1.855, 10.192], [9.304, 1.963, 7.621], [1.734, 0.591, 13.225], [8.743, 6.346, 7.806], [9.842, 10.011, 7.728], [9.01, 5.493, 12.465], [4.4, 3.028, 5.468], [6.494, 7.89, 12.26], [3.531, 5.275, 6.863], [4.911, 3.867, 9.723], [2.385, 4.406, 9.411], [7.236, 1.981, 5.717], [2.794, 10.474, 6.381], [9.833, 9.723, 6.128], [7.792, 6.409, 5.278], [10.381, 10.232, 11.064], [0.822, 4.349, 12.983], [3.943, 6.858, 6.489], [9.728, 0.774, 9.991], [7.516, 4.09, 8.901], [6.985, 6.168, 14.236], [2.828, 7.73, 5.675], [3.059, 2.506, 7.504], [2.815, 0.906, 7.733], [9.587, 8.579, 15.976], [9.518, 3.077, 16.429], [3.006, 4.922, 15.744], [7.392, 8.025, 18.014], [0.379, 5.414, 17.583], [0.571, 5.63, 23.291], [5.946, 4.004, 16.121], [9.34, 4.006, 18.195], [0.749, 1.608, 19.693], [2.322, 8.294, 22.186], [7.569, 5.63, 23.291], [2.322, 7.982, 20.03], [2.398, 5.526, 19.151], [7.571, 6.883, 21.708], [2.334, 0.295, 19.762], [9.32, 8.294, 22.189], [7.419, 2.723, 18.011], [7.568, 4.159, 21.904], [5.817, 3.043, 22.193], [0.569, 9.409, 21.904], [9.318, 4.482, 23.718], [7.571, 0.378, 23.297], [7.568, 1.632, 21.716], [5.768, 8.067, 20.066], [0.57, 0.377, 23.298], [5.824, 9.731, 23.719], [2.32, 4.48, 23.721], [2.355, 4.116, 17.482], [2.377, 2.764, 20.148], [7.572, 9.411, 21.9], [1.911, 7.376, 15.304], [7.66, 6.652, 19.534], [6.137, 3.966, 12.179], [5.815, 1.675, 23.67], [0.006, 0.266, 18.344], [2.318, 6.923, 23.659], [0.632, 6.651, 19.516], [5.82, 6.926, 23.661], [4.068, 5.63, 23.289], [5.866, 4.171, 18.243], [4.066, 4.157, 21.901], [9.318, 9.729, 23.722], [9.321, 1.673, 23.67], [2.367, 9.42, 18.343], [9.463, 5.486, 19.776], [4.917, 5.586, 15.525], [2.317, 1.67, 23.672], [7.394, 1.54, 19.639], [5.817, 4.485, 23.715], [4.046, 1.568, 19.562], [5.826, 5.565, 19.77], [7.614, 10.495, 18.385], [2.318, 3.04, 22.196], [0.569, 6.882, 21.706], [4.07, 6.883, 21.706], [2.322, 9.728, 23.717], [7.701, 5.235, 18.014], [9.322, 6.924, 23.663], [5.795, 2.845, 19.991], [9.314, 8.088, 19.859], [0.57, 1.63, 21.714], [0.818, 2.85, 18.138], [4.25, 0.162, 18.03], [9.318, 3.042, 22.195], [4.085, 6.687, 19.452], [4.067, 1.631, 21.714], [5.822, 8.294, 22.187], [8.974, 0.569, 16.063], [4.072, 0.378, 23.297], [4.074, 9.41, 21.903], [9.3, 2.575, 19.913], [5.812, 9.406, 18.599], [0.57, 4.157, 21.904], [7.616, 2.426, 15.685], [8.861, 10.142, 14.184], [0.24, 6.924, 16.077], [2.62, 1.926, 13.455], [0.667, 8.045, 17.992], [7.461, 2.495, 12.128], [9.357, 9.847, 12.268], [7.982, 3.76, 14.08], [2.435, 3.79, 13.92], [4.294, 4.997, 13.679], [5.068, 7.61, 14.753], [1.942, 10.276, 16.582], [0.423, 1.396, 16.3], [4.0, 3.07, 18.086], [9.176, 9.222, 17.831], [3.254, 8.96, 15.23], [5.749, 0.331, 20.03], [1.715, 2.896, 15.784], [3.412, 4.005, 11.741], [9.486, 5.828, 15.019], [0.433, 0.649, 14.319], [2.655, 9.823, 13.525], [4.619, 5.726, 17.576]]}, "structure_after_r2SCAN": {"cell_angstrom": [10.5, 10.5, 29.0], "elements": "O O O Si O Si O Si O O O Si Si O Si O Si O O Si O O O Si Si O O O Si Si O Si O Si O Si O Si O Si O O Si O Si O O O O Si O O O O O O O O O O Si O Si O Si O O O O O Si O O O O O Hf O Hf Hf Hf Hf O O O O Hf O O Hf O O Hf O O Hf O O Hf O O O Hf O O O O Hf O Hf Hf O O O Hf O Hf O Hf O Hf O O Hf O O O O O O O O O O Hf Hf O Hf O Hf O O Hf O Gd Zr Zr O O Zr O O Zr O O O Zr O Zr Gd O O O O O O O", "tags": "00010110010111000001011011011100011010101001101101001010110000110101000111112111221121212222221222112111212122122211121211122221211211212212211211111111111111111111111", "positions_angstrom": [[5.747, 2.725, 7.622], [1.735, 3.892, 5.654], [0.318, 4.396, 7.8], [6.231, 3.087, 9.13], [6.294, 5.914, 7.482], [3.408, 3.362, 10.161], [10.489, 4.648, 10.372], [0.259, 4.372, 6.173], [9.318, 0.576, 5.392], [4.222, 8.396, 17.86], [5.131, 6.697, 5.386], [6.593, 7.79, 13.786], [0.966, 4.997, 9.147], [1.13, 0.593, 11.656], [8.843, 1.992, 6.052], [10.344, 5.91, 5.769], [7.461, 5.685, 8.584], [9.013, 8.357, 6.032], [1.593, 8.544, 7.756], [6.051, 7.387, 10.768], [6.5, 4.325, 5.431], [5.478, 8.647, 9.935], [7.452, 8.938, 14.466], [5.953, 2.95, 6.033], [1.473, 8.122, 9.297], [4.955, 6.297, 11.295], [3.918, 0.04, 8.619], [9.385, 2.956, 11.872], [8.467, 5.341, 13.905], [4.175, 8.946, 8.984], [9.634, 3.344, 5.562], [9.035, 6.769, 6.234], [1.346, 0.962, 8.424], [10.139, 4.39, 11.889], [7.711, 1.156, 13.681], [6.416, 5.857, 5.853], [0.413, 8.916, 10.216], [2.049, 9.017, 6.273], [6.784, 2.017, 10.229], [10.226, 0.905, 8.455], [7.164, 6.567, 9.925], [4.352, 7.884, 7.725], [3.193, 3.701, 6.382], [1.07, 6.588, 9.219], [4.901, 4.846, 11.988], [0.735, 9.336, 5.416], [2.944, 8.401, 9.909], [3.171, 1.859, 10.284], [9.304, 1.963, 7.621], [1.872, 0.732, 13.053], [8.743, 6.346, 7.806], [9.842, 10.011, 7.728], [9.091, 5.551, 12.424], [4.4, 3.028, 5.468], [6.611, 7.984, 12.194], [3.531, 5.275, 6.863], [4.946, 3.897, 9.744], [2.412, 4.378, 9.387], [7.236, 1.981, 5.717], [2.794, 10.474, 6.381], [9.833, 9.723, 6.128], [7.792, 6.409, 5.278], [10.44, 10.236, 11.008], [0.884, 4.417, 12.952], [3.943, 6.858, 6.489], [9.703, 0.758, 9.983], [7.516, 4.09, 8.901], [7.08, 6.24, 14.168], [2.828, 7.73, 5.675], [3.059, 2.506, 7.504], [2.815, 0.906, 7.733], [9.796, 8.66, 15.714], [9.693, 3.12, 16.291], [3.186, 5.1, 15.686], [7.652, 8.198, 17.851], [0.614, 5.498, 17.421], [0.798, 5.77, 23.096], [6.118, 4.092, 16.036], [9.549, 4.124, 18.015], [0.971, 1.736, 19.518], [2.549, 8.435, 21.991], [7.797, 5.771, 23.096], [2.512, 8.157, 19.844], [2.639, 5.718, 18.968], [7.798, 7.023, 21.512], [2.582, 0.468, 19.56], [9.547, 8.434, 21.994], [7.64, 2.903, 17.899], [7.796, 4.299, 21.708], [6.044, 3.184, 21.998], [0.796, 9.55, 21.708], [9.546, 4.623, 23.523], [7.799, 0.519, 23.102], [7.795, 1.773, 21.52], [5.987, 8.244, 19.874], [0.797, 0.518, 23.102], [6.052, 9.872, 23.523], [2.547, 4.621, 23.525], [2.523, 4.251, 17.364], [2.585, 2.913, 19.97], [7.8, 9.552, 21.704], [1.943, 7.41, 14.897], [7.911, 6.813, 19.349], [6.253, 3.995, 12.085], [6.042, 1.815, 23.474], [0.283, 0.352, 18.21], [2.545, 7.063, 23.463], [0.842, 6.81, 19.326], [6.047, 7.066, 23.465], [4.296, 5.771, 23.094], [6.092, 4.346, 18.108], [4.294, 4.298, 21.705], [9.545, 9.87, 23.526], [9.549, 1.813, 23.474], [2.564, 9.571, 18.173], [9.7, 5.626, 19.585], [5.117, 5.671, 15.397], [2.544, 1.811, 23.476], [7.607, 1.691, 19.475], [6.044, 4.625, 23.52], [4.269, 1.733, 19.371], [6.064, 5.742, 19.627], [7.822, 10.662, 18.23], [2.545, 3.181, 22.0], [0.797, 7.022, 21.51], [4.297, 7.024, 21.51], [2.55, 9.869, 23.521], [7.932, 5.39, 17.864], [9.55, 7.064, 23.468], [6.023, 3.0, 19.838], [9.557, 8.213, 19.739], [0.797, 1.771, 21.518], [1.003, 2.976, 17.992], [4.489, 0.35, 17.851], [9.545, 3.183, 21.999], [4.33, 6.857, 19.251], [4.294, 1.772, 21.518], [6.05, 8.435, 21.991], [9.194, 0.562, 16.04], [4.299, 0.518, 23.101], [4.302, 9.551, 21.707], [9.521, 2.707, 19.75], [6.032, 9.585, 18.42], [0.797, 4.298, 21.708], [7.722, 2.435, 15.604], [9.024, 10.135, 14.113], [0.39, 6.971, 15.878], [2.712, 2.077, 13.34], [0.858, 8.15, 17.761], [7.526, 2.472, 12.042], [9.473, 9.786, 12.241], [8.045, 3.804, 14.023], [2.574, 3.943, 13.803], [4.479, 5.02, 13.607], [5.168, 7.67, 14.624], [2.145, 10.375, 16.406], [0.648, 1.514, 16.14], [4.217, 3.27, 17.973], [9.379, 9.425, 17.541], [3.329, 8.994, 14.974], [5.961, 0.495, 19.845], [1.929, 3.025, 15.69], [3.462, 4.115, 11.71], [9.524, 5.852, 15.004], [0.604, 0.738, 14.21], [2.861, 9.995, 13.286], [4.922, 5.946, 17.434]]}, "run_times": ["melt and quench of 2 cells with the learned potential PET-MAD, 64 runs (167 atoms): 2,199 to 8,080 s each on 4 vCPUs (AMD EPYC, Intel Xeon).", "r²SCAN relaxation in VASP, 128 runs (167 atoms): 835 to 5,429 s each on 16 vCPUs (AMD EPYC, Intel Xeon).", "HSE06 single point in VASP, 4 runs (167 atoms): 1,705 to 3,071 s each on 16 vCPUs (AMD EPYC, Intel Xeon)."]}